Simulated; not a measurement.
{"formula": "PrIrIn5", "space_group": "P4/mmm", "property": "surface energy and work function", "of": {"face": "(1 0 0)", "terminations": ["PrIrIn2, with 3 In at 2.34 Å beneath it as cut", "3 In, with PrIrIn2 at 2.34 Å beneath it as cut"]}, "method": {"name": "r²SCAN on a slab", "program": "our DFT code", "known_error": "In our r²SCAN tests, work functions were 0.2 eV too low on average and up to 0.7 (37 faces of 16 crystals), and five elements' mean surface energies within 21% of measurement; compounds' are untested."}, "notes": ["The surface stress is rough: in our test on one face of a metal, it went from 0.8 to 1.9 N/m with the mesh and the thickness.", "The cut breaks 16.9 In–In (3.30 to 3.31 Å), 11.3 Pr–In (3.30 to 3.31 Å) and 5.6 Ir–In (2.77 Å) bonds per nm², for the two new faces together.", "The slab's two sides differ, so its energy and stress are their means, and any pair of numbers is in the order of the terminations.", "The slab is bare and stoichiometric. A learned potential (PET-OMat) chose its cut and starting positions, from which r²SCAN relaxed it, with its middle held. A reconstruction may have been missed, and no other thickness was tried.", "The values leave out spin–orbit coupling.", "The remaining notes are on the crystal's structure and ground state.", "Pr is calculated as trivalent, with its 4f electrons held in the core, so their moment and levels are left out. Its PAW file is pslibrary's, regenerated with an added f projector that was set by agreement with VASP.", "The ground state's values with spin–orbit coupling are our DFT code's without it, plus the changes that VASP finds in r²SCAN, since our DFT code can't add it with our PAW files that hold 4f electrons in the core."], "values": {"mean_surface_energy_J_per_m2": 0.98, "work_function_eV": [4.01, 4.42], "mean_tensile_surface_stress_averaged_over_directions_N_per_m": 1.7, "outer_atoms_move_out_from_slab_middle_A": [{"Pr": -0.01, "Ir": -0.15, "In": 0.21}, {"In": 0.09}]}, "structure": {"cell": {"a": 4.684, "c": 7.581}, "sites": [["Pr", "1a", 0, 0, 0], ["Ir", "1b", 0, 0, 0.5], ["In", "1c", 0.5, 0.5, 0], ["In", "4i", 0, 0.5, 0.3058]], "relaxed_in": "r²SCAN", "starting_structure": "a calculated one from the Materials Project", "slab": {"atoms": 21, "thickness_A": 14.1, "surface_cell": {"a": 4.68, "b": 7.58, "gamma": 90.0}}}, "ground_state": {"method": "r²SCAN", "program": "our DFT code", "energy_above_hull_meV_per_atom": 0, "magnetic_order_without_4f_moments": "none"}, "notes_on_the_results": {"notes": ["Another cut of this face gives 1.01 J/m²."]}, "run_times": {"this_property": ["The learned potential PET-OMat, first guess at the structure, which DFT may not use (7 atoms): 9 s on 4 vCPUs (AMD EPYC).", "The learned potential PET-OMat, screening and relaxations of candidate slabs, 3 runs (at most 112 atoms): from 39 s (1 face) to 3.1 min (13 faces) on 16 vCPUs (Intel Xeon), summing to 4.5 min.", "Our DFT code, r²SCAN relaxation in a fixed cell, 4 runs (cell with vacuum): from 34 s (42 atoms, 24 k-points, 5 steps) to 80 s (35 atoms, 24 k-points, 5 steps) on 16 vCPUs, summing to 3.5 min.", "Our DFT code, r²SCAN single point, 4 runs: from 12 s (14 atoms, 672 k-points) to 2.7 min (42 atoms, 48 k-points, cell with vacuum) on 16 vCPUs, summing to 5.0 min.", "Our DFT code, r²SCAN single point, 4 runs: from 35 s (7 atoms, 1,296 k-points) to 2.7 min (7 atoms, 1,404 k-points) on 4 vCPUs (Intel Xeon), summing to 5.8 min.", "Together these used 3.9 vCPU-hours.", "These runs were for 4 cuts of its faces together."]}}